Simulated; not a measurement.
{"formula": "CaMgP2Se6", "space_group": "R3", "property": "large polarons", "method": {"name": "r²SCAN+rVV10, by Fröhlich's model and Feynman's solution of it, from the band masses, the Born charges and the vibrations at Γ, with the response to a field in r²SCAN", "program": "dft", "known_error": "In our tests on six simple semiconductors and halides, the electrons' coupling lay within 20% of the value that follows from measurements in five (listed by Devreese, arXiv:cond-mat/0004497) and was half of it in CuCl (whose measured phonon we took from memory), and holes, edges of d or f bands and compounds of Pb, Bi or Po weren't tested."}, "notes": ["Spin–orbit coupling is left out. Where an edge is made of the levels of Se, other than s levels, it can change that carrier's mass severalfold, and the other values change with the mass.", "Masses are in electron masses, at the polar phonons' energy from each band edge, and α is the Fröhlich coupling. The model leaves out short-range forces, which can trap a carrier whatever its α.", "Here k is in the reciprocal vectors of the cell that is given.", "The remaining notes are on the crystal's structure and ground state.", "The gap in r²SCAN+rVV10 is typically 20 to 30% too narrow, by our tests."], "structure": {"cell": {"a": 6.579, "c": 20.338}, "sites": [["Ca", "3a", 0, 0, 0], ["Mg", "3a", 0, 0, 0.3408], ["P", "3a", 0, 0, 0.615], ["P", "3a", 0, 0, 0.7251], ["Se", "9b", 0.0044, 0.6327, 0.9175], ["Se", "9b", 0.0228, 0.3397, 0.4236]], "relaxed_in": "r²SCAN+rVV10", "starting_structure": "a calculated one from the Materials Project"}, "values": {"electron_frohlich_coupling": null, "electron_polaron_binding_meV": null, "electron_polaron_mass_m_e": null, "hole_frohlich_coupling": 1.2, "hole_polaron_binding_meV": 40, "hole_polaron_mass_m_e": 1.9, "mean_longitudinal_polar_phonon_meV": 33}, "ground_state": {"method": "r²SCAN+rVV10", "program": "dft", "energy_above_hull_meV_per_atom": 28, "magnetic_order": "none"}, "notes_on_the_results": {"notes": ["ε∞ is 5.72 and ε₀ is 8.05, and 1/ε∞ − 1/ε₀, as a mean over directions, is 0.0478. The longitudinal polar modes that screen most lie between 26 and 56 meV.", "Electrons, at a point near k = (0.33, 0.33, 0.5): the conductivity mass is 0.70, and α uses ⟨√m⟩² = 1.1. Summed over the polar modes, α is 0.91, and with a mean phonon of 33 meV the length √(ħ/2mω) is 10.3 Å. The polaron is bound by 30.4 meV, and its mass is 0.90. With the band's anisotropy, the coupling adds to the polaron's mass, to first order, as α = 1.35 would in a round band. By direction and band, the masses run from about 0.45 to 260 or more, so one mass stands for them only roughly. The band is no ellipsoid, and by a rough estimate its warping could change the polaron's mass by over a fifth. None of these numbers for the electrons counts as a value, since in some directions their band turns back short of the energy at which its mass is fitted, so that the fitted masses jump from one direction to the next.", "Holes, at a point near k = (0.3, 0.35, 0.73): the conductivity mass is 1.4, and α uses ⟨√m⟩² = 1.8. Summed over the polar modes, α is 1.20, and with a mean phonon of 33 meV the length √(ħ/2mω) is 8.0 Å. The polaron is bound by 40.4 meV, and its mass is 1.9. With the band's anisotropy, the coupling adds to the polaron's mass, to first order, as α = 1.73 would in a round band. By direction and band, the masses run from about 0.71 to 49 or more, so one mass stands for them only roughly.", "Each band within 0.12 eV of an edge is calculated out to 0.4 Å⁻¹ from it, and interpolated smoothly between the calculated directions. The conductivity mass is from the carriers' mean squared speed in those bands, by Boltzmann's weights. Their kT is set to two fifths of the phonons' energy, so that a parabolic band's current would be carried at that energy.", "For the coupling and the range of masses, a band is taken as a parabola in each direction, which understates α and the polaron's mass where it flattens further out. Where it doesn't reach the phonons' energy, the parabola is fitted where it comes nearest to that, and is rough. In the coupling, a split-off band counts by its Boltzmann factor at 300 K, or is left out if it's over 0.04 eV away and flat in some direction. A polaron's mass is the conductivity mass times the factor that Feynman's whole solution gives for the ellipsoid that best fits its band."]}, "run_times": {"this_property": ["r²SCAN+rVV10 finite-difference Γ-point phonons with their ground state (10 atoms, 4×4×4 k-mesh): 77 s on 16 vCPUs (AMD EPYC).", "r²SCAN DFPT permittivity and Born charges with their ground state (10 atoms, 4×4×4 k-mesh, further k-points of its own for the field's response): 15 s on 16 vCPUs (AMD EPYC).", "r²SCAN+rVV10 single point with band energies, 2 runs (10 atoms, 50 k-points, bands at 393 k-points): 25 to 26 s each on 16 vCPUs (AMD EPYC).", "r²SCAN+rVV10 single point with band energies, 2 runs (10 atoms, 50 k-points, bands at 1 k-point): 10 s each on 4 vCPUs (AMD EPYC).", "r²SCAN+rVV10 single point with band energies (10 atoms, 50 k-points, bands at 786 k-points): 42 s on 16 vCPUs (Intel Xeon).", "Together these used 51 vCPU-minutes."]}}